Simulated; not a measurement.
{"formula": "Sn4SbAsSe2", "space_group": "P2/m", "property": "orbital make-up of the electronic states", "method": {"name": "r²SCAN+rVV10, with Löwdin's projections of the states", "program": "our DFT code", "known_error": "In our tests on 61 crystals, our DFT code and VASP agreed within 0.05 eV on a centre and 1 point on a share nine times in ten, but another choice of orbitals often changes a share by 10 to 60% of itself, and typically moves a centre by 0.1 eV, or by 0.3 for an early metal's d and 0.7 for a metal's p."}, "notes": ["Our DFT code projects the states on free atoms' orbitals, made orthogonal by Löwdin's method, and our own script averages over energy, so counts and shares are approximate.", "A shell's centre is the mean energy of the middle 80% of its filled states, over all its element's atoms, and its marks are the means around their 10% and 90% points. Its count includes its share of the bonds, so a formally empty shell has one too.", "Energies are from the Fermi level, and states are counted down to −17 eV. A shell may have gaps between its marks, so its centre is a mean and needn't be a level. Weight in a distant band can pull a mark far out, and the centre too.", "Densities of states are of both spins, and are converged to about 5%, except beside narrow peaks and in dips. Those at the Fermi level are averaged over about 0.1 eV, so beside a steep edge they take in its tail.", "The rest of the states lies in shells that aren't named, such as most elements' outer s, or in no orbital, as between the atoms.", "These states are calculated without spin–orbit coupling, which would split Sb 5p, Se 4p and Sn 5p."], "structure": {"cell": {"a": 7.315, "b": 4.155, "c": 7.28, "beta": 109.04}, "sites": [["Sn", "2m", 0.2412, 0, 0.7385], ["Sn", "2n", 0.2455, 0.5, 0.2576], ["Sb", "1a", 0, 0, 0], ["As", "1f", 0, 0.5, 0.5], ["Se", "1e", 0.5, 0.5, 0], ["Se", "1g", 0.5, 0, 0.5]], "relaxed_in": "r²SCAN+rVV10", "starting_structure": "a calculated one from the Alexandria database"}, "values": {"filled_shells": {"Sn 5s": {"electrons_per_atom": 1.7, "centre_eV": -6.39, "lower_mark_eV": -9.9, "upper_mark_eV": -1.1}, "Sn 5p": {"electrons_per_atom": 2.0, "centre_eV": null, "lower_mark_eV": null, "upper_mark_eV": -0.9}, "Sb 5s": {"electrons_per_atom": 1.6, "centre_eV": -9.38, "lower_mark_eV": -11.1, "upper_mark_eV": -4.7}, "Sb 5p": {"electrons_per_atom": 3.5, "centre_eV": -3.1, "lower_mark_eV": -7.6, "upper_mark_eV": -0.6}, "As 4s": {"electrons_per_atom": 1.7, "centre_eV": -10.74, "lower_mark_eV": -12.0, "upper_mark_eV": -5.6}, "As 4p": {"electrons_per_atom": 3.7, "centre_eV": -2.99, "lower_mark_eV": -7.3, "upper_mark_eV": -0.7}, "Se 4p": {"electrons_per_atom": 4.4, "centre_eV": -3.37, "lower_mark_eV": -6.7, "upper_mark_eV": -1.1}}, "states_at_the_fermi_level_per_eV_per_atom": 0.57, "mean_states_per_eV_per_atom_in_ranges_from_the_fermi_level": {"−1.5 to 0 eV": 0.47, "−0.3 to 0 eV": 0.53, "0 to 0.3 eV": 0.45, "0 to 1.5 eV": 0.23}, "shares_at_the_fermi_level_percent": {"Se 4p": 24, "Sn 5p": 22, "Sn 5s": 22, "Sb 5p": 16, "As 4p": 11, "As 4s": 1, "the rest": 4}, "states_at_the_fermi_level_per_eV_per_atom_of_its_element": {"Sn 5s": 0.25, "Sn 5p": 0.25, "Sb 5s": 0.019, "Sb 5p": 0.71, "As 4s": 0.024, "As 4p": 0.51, "Se 4p": 0.55}}, "ground_state": {"method": "r²SCAN+rVV10", "program": "our DFT code", "energy_above_hull_meV_per_atom": 83, "magnetic_order": "none"}, "notes_on_the_results": {"notes": ["Part of Sn 5p lies far down, among the s bands, which pull its lower mark down to −11.5 eV, and can pull its centre too, which comes out at −4.00 eV, so neither is given as a value.", "Within 1.5 eV of the Fermi level the density of states, per eV and atom and averaged over about 0.1 eV, is highest (0.60) at −1.40 eV. Within 1.5 eV of the Fermi level it is lowest (0.034) at +0.95 eV."]}, "run_times": {"this_property": ["Our DFT code, r²SCAN+rVV10 single point with density of states (8 atoms, 225 k-points, 1,600-point k-mesh for the density of states): 40 s on 16 vCPUs (AMD EPYC)."]}}